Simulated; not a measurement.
{"formula": "CuBO2", "space_group": "I-42d", "property": "electronic permittivity and Born charges", "method": {"name": "HSE06 perturbation theory, with the ions held, on the structure from r²SCAN", "program": "dft", "known_error": "In our tests of HSE06 on 19 crystals without moments, the electronic permittivity was typically 2% from the measured one, and at worst 35% too low."}, "notes": ["The indices and the reflectance, at normal incidence, hold well below the gap and above the vibrations, and the polarisability is by Clausius and Mossotti's relation. A single permittivity is a mean over directions, and the single index and the reflectance follow from the mean electronic permittivity. The principal indices are listed lowest first, and the birefringence is their spread.", "Tensors have x along a and y in the plane of a and b, and a Born tensor is that of the atom at its site's listed position, with a row for each direction of the field.", "The structure's stability wasn't tested in HSE06.", "The remaining notes are on the crystal's structure and ground state.", "r²SCAN binds monovalent Cu in oxides too weakly against divalent Cu and the metal, by about 0.1 eV for each Cu atom in our test against measurement. So it makes Cu₂O unstable against CuO and Cu, though the real one is stable.", "r²SCAN puts Cu's and Ag's filled d levels too high, so such a compound's gap is typically 0.8 to 1.5 eV too narrow, and can close."], "caution": "Some of these results are doubtful; see the notes after them.", "values": {"electronic_permittivity": 3.87, "refractive_index": 1.97, "principal_refractive_indices": [1.964, 1.964, 1.975], "birefringence": 0.011, "reflectance_below_the_gap": 0.106, "electronic_polarisability_Å3_per_formula_unit": 3.74, "electronic_permittivity_tensor": [[3.86, 0, 0], [0, 3.86, 0], [0, 0, 3.9]], "born_charges_e": [{"site": "Cu", "mean": 1.19, "tensor": [[1.26, 0.01, 0], [-0.01, 1.26, 0], [0, 0, 1.05]]}, {"site": "B", "mean": 2.75, "tensor": [[2.73, -0.01, 0], [0.01, 2.73, 0], [0, 0, 2.78]]}, {"site": "O", "mean": -1.97, "tensor": [[-1.68, 0, 0], [0, -2.3, 0.52], [0, 0.55, -1.92]]}]}, "structure": {"cell": {"a": 4.326, "c": 6.856}, "sites": [["Cu", "4a", 0, 0, 0], ["B", "4b", 0, 0, 0.5], ["O", "8d", 0.3694, 0.25, 0.125]], "relaxed_in": "r²SCAN", "starting_structure": "a guess, made by putting other elements into a known structure and scaling its cell"}, "ground_state": {"method": "r²SCAN", "program": "dft", "energy_above_hull_meV_per_atom": 232, "magnetic_order": "none"}, "notes_on_the_results": {"notes": ["Where the gap without exact exchange is narrow or closed, as it is here, HSE06's electronic permittivity can be far off."]}, "run_times": {"this_property": ["HSE06 single point (8 atoms, 5×5×5 k-mesh): 10 s on 16 vCPUs (AMD EPYC).", "HSE06 DFPT permittivity and Born charges with their ground state (8 atoms, 5×5×5 k-mesh): 1.9 min on 16 vCPUs (AMD EPYC).", "Together these used 33 vCPU-minutes."]}}